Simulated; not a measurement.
{"formula": "Mg5Au2", "space_group": "C2/c", "property": "optical response and colour of a metal", "method": {"name": "r²SCAN", "program": "dft", "known_error": "In our tests on 21 metals, its reflectance near 633 nm missed the measured one by 4 percentage points in the median, but by 19 to 28 in copper, TiN and AuAl₂, and in an earlier test by 38 in VN."}, "notes": ["The spectrum is that of independent particles, without local fields or spin–orbit coupling. The free electrons' damping isn't calculated, but taken as 0.1 eV. The transitions between bands are smeared by 0.1 eV, and their lifetimes, which would smooth peaks and dips, are left out.", "A reflectance is a flat surface's at normal incidence, and the colour is that of its mirror reflection in daylight. They and ε are means over polarisations. The film is free-standing and has that mean ε, and the sunlight is AM1.5G. The sphere is far smaller than the wavelength, and a value for a range is a mean over photon energy.", "r²SCAN puts the filled d bands of Au too high, so any transitions from them begin too low, in a true metal by some tenths of an eV.", "The lowest plasmon is taken as the first energy at which ε₁ rises through zero with an ε₂ under 2, or under 5 if that zero is sharp. The strongest peak of energy loss can lie far higher. Over 8 eV ε₁ often grazes zero, so the plasmon can be many eV wide, and another zero could have counted. Its energy hasn't been tested against measurement."], "values": {"unscreened_plasma_energy_of_free_electrons_eV": 4.8, "least_unscreened_plasma_energy_over_polarisations_eV": 4.28, "polarisation_of_plasmon_and_onset": "in the direction in which the crystal conducts best", "lowest_plasmon_eV": 9.69, "interband_onset_eV": null, "reflectance_percent": {"450 nm": 78, "550 nm": 77, "633 nm": 81, "650 nm": 81}, "permittivity_at_633_nm": {"ε1": -22, "ε2": 15}, "interband_ε2": {"0.5 eV": 132, "0.75 eV": 92, "1 eV": 64, "1.25 eV": 43, "1.5 eV": 30, "2 eV": 14, "3 eV": 5.6, "5 eV": 2.0}, "plasmonic_quality_−ε1/ε2_at_633_nm": 1.5, "colour_CIELAB": {"L*": 91, "a*": 2, "b*": 1, "C*": 2}, "sunlight_absorbed_by_an_opaque_piece_percent": 20, "daylight_through_a_10_nm_film_percent": 25, "width_of_hyperbolic_range_eV": 0.0, "absorption_of_a_small_sphere_in_water_um2_per_um3": {"400 to 700 nm": 13, "700 to 1350 nm": 2.3}, "mean_interband_ε2_from_800_to_2500_nm": 67}, "structure": {"cell": {"a": 14.058, "b": 5.3, "c": 7.708, "beta": 99.23}, "sites": [["Mg", "4e", 0, 0.1582, 0.25], ["Mg", "8f", 0.0924, 0.341, 0.9291], ["Mg", "8f", 0.2191, 0.1156, 0.3258], ["Au", "8f", 0.1047, 0.1775, 0.5826]], "relaxed_in": "r²SCAN", "starting_structure": "a guess, made by putting other elements into another crystal's structure, and relaxing or resizing it with learned potentials"}, "ground_state": {"method": "r²SCAN", "program": "dft", "energy_above_hull_meV_per_atom": 24, "magnetic_order": "none"}, "notes_on_the_results": {"notes": ["The free electrons' plasma energy is 4.80 eV (5.5 at 36° from c, 4.5 along b and 4.3 at 45° from a). The plasmon is given for light polarised in the direction in which the crystal conducts best. With the transitions between bands, the lowest plasmon lies at 9.69 eV, where that polarisation's ε₁ rises through zero and ε₂, with the free electrons' part, is 1.1.", "Up to 8 eV, the mean ε₂ of the transitions between bands has a local peak of 2.3 at 5.4 eV. For light polarised in the direction in which the crystal conducts best, the ε₂ of the transitions between bands is already over 1 at 0.3 eV, the lowest energy that is looked at, so no onset is given. A clear window, in which it stays under 1 just above the plasmon, is looked for only where the plasmon lies under 5 eV.", "At 633 nm, depending on the polarisation, the reflectance runs from 78 to 85%, a contrast of 6 points by the unrounded values.", "Between 0.5 and 5 eV, a small sphere of it in water absorbs with its most prominent peak at 4.64 eV, where its cross-section for each volume is 253 μm² per μm³ and ε is −3.6 + 1.9i for the polarisation that absorbs most. The sphere's plasmon needs ε₁ near −3.5 and a small ε₂.", "The remaining notes are on the crystal's structure and ground state.", "Another structure of this formula, one from Alexandria in space group Ibam, lies 11 meV per atom below the crystal."]}, "run_times": {"this_property": ["r²SCAN single point with independent-particle optics (14 atoms, 225 k-points, 172 bands, k·p interpolation between the k-points): 39 s on 16 vCPUs (AMD EPYC)."]}}